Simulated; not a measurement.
{"formula": "MgCr2Ge4O12", "space_group": "C2", "property": "effective masses", "method": {"name": "r²SCAN+U without spin–orbit coupling or phonons, as the bare bands' conductivity masses, averaged over each edge's carriers at 300 K", "program": "The DFT code and BoltzTraP2 26.3.1"}, "notes": ["A carrier's mass is the harmonic mean over directions.", "The distance to the next band is the least at one k-point, among the states within 0.1 eV of the edge.", "A density-of-states mass is that of one band with both spins which would hold as many carriers.", "The moments are held in their order, which a real crystal may have lost at 300 K. Another order, even of nearly the same energy, can halve or double a heavy mass.", "These masses can depend strongly on the U, and with the same U two codes differed by a quarter in one of our tests. Real carriers in such a crystal may hop as small polarons, which are left out.", "Coordinates of k are in the reciprocal axes of the conventional cell.", "The remaining notes are on the crystal's structure and ground state.", "In our tests on oxides, the gap in r²SCAN with a U missed measured ones by 0.5 eV on average, and was about as often too wide as too narrow.", "r²SCAN+U can choose the wrong magnetic order, or give one to a crystal that really has none."], "caution": "Some of these results are doubtful; see the notes after them.", "values": {"electron_mass_mₑ": 1.8, "electron_masses_by_direction_mₑ": {"at 4° from a": 1.1, "along b": 1.6, "at 4° from the normal to the ab plane": 7.6}, "electron_density_of_states_mass_mₑ": 1.4, "effective_density_of_conduction_states_at_300_K_per_cm3": 4e+19, "conduction_bottom_at": "zone-boundary point k = (0, 0, 0.5)", "distance_to_the_next_conduction_band_of_its_spin_eV": 0.18, "distance_to_the_conduction_bottom_of_the_other_spin_eV": 0.42, "hole_mass_mₑ": 9.2, "hole_masses_by_direction_mₑ": {"along b": 6.2, "at 5° from c": 7.9, "at 5° from the normal to the bc plane": 27}, "hole_density_of_states_mass_mₑ": 8.1, "effective_density_of_valence_states_at_300_K_per_cm3": 5.8e+20, "valence_top_at": "zone-boundary point k = (0.5, 0.5, −0.5)", "distance_to_the_next_valence_band_of_its_spin_eV": 0.1, "distance_to_the_valence_top_of_the_other_spin_eV": 1.1}, "structure": {"cell": {"a": 10.26, "b": 8.688, "c": 5.431, "beta": 112.46}, "sites": [["Mg", "2a", 0, -0.0005, 0], ["Cr", "2a", 0, 0.6341, 0], ["Cr", "2b", 0, 0.8098, 0.5], ["Ge", "4c", 0.2046, 0.3208, 0.985], ["Ge", "4c", 0.2143, 0.1266, 0.5056], ["O", "4c", 0.1028, 0.6445, 0.3939], ["O", "4c", 0.1076, 0.8158, 0.8995], ["O", "4c", 0.1187, 0.9572, 0.4131], ["O", "4c", 0.139, 0.2563, 0.6584], ["O", "4c", 0.1444, 0.1851, 0.1588], ["O", "4c", 0.1578, 0.5057, 0.0254]], "relaxed_in": "r²SCAN+U (U = 1 eV on Cr)", "starting_structure": "a calculated one from the Materials Project"}, "ground_state": {"method": "r²SCAN+U", "program": "dft", "energy_above_hull_meV_per_atom": 59, "magnetic_order": "ferromagnetic", "kind_of_order_is_decided_in_this_method": false}, "notes_on_the_results": {"notes": ["The remaining notes are on the crystal's structure and ground state.", "The magnetic order is undecided, since the lowest states are too close to rank with confidence.", "The gap depends on the order: in r²SCAN+U and on the same k-points, another state, with opposed spins and no net moment, has a gap that is 0.12 eV wider."], "on_the_method": {"known_error": "We have no test on magnets or on bands as narrow as its holes', whose masses depend strongly on the functional and the U, and whose real carriers often hop as small polarons."}}, "run_times": {"this_property": ["r²SCAN+U single point with band energies, 5 runs (19 atoms, 240 k-points, spin-polarised): from 40 s (bands at 78 k-points) to 93 s (bands at 320 k-points) on 16 vCPUs (AMD EPYC), summing to 5.9 min.", "BoltzTraP2, band interpolation and Boltzmann transport (19 atoms, 8 bands, 599 irreducible k-points): 8 s on 4 vCPUs (Intel Xeon).", "Together these used 95 vCPU-minutes."]}}